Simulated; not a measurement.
{"film": "amorphous In–Ga oxide (In:Ga = 1:1)", "defect": "one H in an oxygen vacancy", "method": "Plane-wave PAW DFT in VASP 6.6.1, with the potentials In_d, Ga_d_GW, Zn, O and H, at 450 eV, in a periodic amorphous cell of about 72 metal atoms, made self-consistent at the one k-point (¼, ¼, ¼). Each run begins with a rough one in PBEsol, which in a charged cell gives a BRMIX warning, as it starts from neutral atoms. Every run is a single point at a structure that r²SCAN relaxed in our DFT code, in a cell that a learned potential had quenched. A defect's structure is a minimum from a search about one site. It needn't be the lowest there, nor its charge the stable one. The cell has one defect for about 100 O, and a uniform background cancels any charge. Its O are matched to the perfect film's by the least movement, which also names any vacant site, and a distance from the defect is from the nearest of that site and its H. r²SCAN and LAK are meta-GGAs, and HSE06 is a screened hybrid. A shift is a core electron's binding energy, as XPS sees it, less its element's mean in the perfect cell. An initial-state shift has no hole, and is that of the depth of r²SCAN's 1s level, for the metals too. A shift with the hole comes from the cost in total energy of taking an electron from one atom's O 1s, In 3d, Ga 2p or Zn 2p shell and out of the cell, while the valence electrons relax, without spin, and the atoms and the other core electrons are held. That cost less the 1s level's depth is set against its mean over eight O, or two atoms of that metal, drawn at random from the perfect cell, and the difference is added to the initial-state shift. A defect's cell is aligned with the perfect one on the levels of the half of the atoms that lie furthest from the defect. The atoms described are any hydroxyl's O, the nearest metal to any H on metal and, where electrons are trapped, the nearby metal or pair of metals whose spheres gain most s electrons in r²SCAN. Beside an H, those must also match the metals that hold the electrons in our DFT code. If that leaves no O or no metal, the most changed one is added, which is that within 4 Å whose 1s level the defect moves most, up or down. In, Ga and Zn count as bonded to O within 2.65, 2.35 and 2.5 Å, and to H within 2.45, 2.2 and 2.25, and H to O within 1.3.", "film's_making": "The film is modelled by 8 cubic, periodic and stoichiometric cells of 180 atoms, with no surface and no hydrogen of their own. A learned potential cooled each from a melt, at 10 K/ps from 1,900 to 700 K, at no pressure. r²SCAN relaxed the cells to zero pressure, though a cube keeps a shear stress of about 1 GPa, and aged them: it put a vacancy (neutral, and +2) or a proton at each O, or a hydride beside each metal atom, relaxed, undid that and relaxed again, and kept any form that was over 0.04 eV lower with no O–O or metal–metal bond. A wider search can still find lower ones. A sputtered or ALD film isn't made so, and its structure may differ.", "known_errors": "An initial-state shift can have the wrong sign beside a defect: in our first 450 or so defects, r²SCAN's hole added 0.4 to 1.0 eV at a hydroxyl, and took 0.3 to 1.0 eV from a metal with trapped electrons, 0.2 ± 0.1 from a hydride's metal and 0.1 ± 0.2 from an O beside a vacancy. Beside a charged defect that was alone, with no free carriers, the shifts would be roughly 0.2 eV higher for each positive charge and lower for each negative one, which can be 100% of them, and that isn't added. The few drawn atoms leave the zero of the shifts with a hole unsure by about 0.04 eV, or 8% of a shift of 0.5 eV. In five defects' cells, a cutoff of 600 eV or four k-points moved r²SCAN's shifts by at most 0.01 eV, or 2% of their mean size. Between gases, such shifts were within about 5% of those of PySCF with all electrons, though each metal had only two or three gases. No larger cell was tried, and no second code has repeated a film.", "lab_check": "Against hydroxyls' measured O 1s shifts in eight crystalline hydroxides and oxyhydroxides, r²SCAN's were 14% (0.16 eV) off on average, mostly too small, which passes our bar of 25%. LAK's and HSE06's were 12% off. In amorphous InGaZnO₄, ZnGa₂O₄ and ZnAl₂O₄, seven separations of O 1s from a metal's line, less the same in that metal's own oxide, were 92% (0.23 eV) off in r²SCAN, which misses that bar, though the sources themselves scatter by 0.1 to 0.3 eV. The shifts of metal–metal bonds in GaSe and InSe had the right sign and were 33% too small, but are too few for a test. No shift at a vacancy or a hydride was checked.", "series": "XPS shifts: single H atoms in oxygen vacancies in amorphous In–Ga oxide (In:Ga = 1:1)", "cell": {"name": "cell 7, site 116", "atoms_with_no_defect": "In36 Ga36 O108", "side_Å": 13.26, "film's_density_g/cm³": 6.02}, "charge": "+1", "hydrogen_is": "H on metal", "metals_about_the_vacant_site_in_the_perfect_film": "Ga3", "atoms_within_4_Å_of_the_defect_or_described_below,_by_their_numbers_in_this_cell,_xyz_in_Å": "the vacant site: 0.24 0.03 -0.37; H 179: 0.00 0.00 0.00; Ga 60: 0.36 -0.21 1.61; Ga 68: -0.56 1.14 -1.39; O 167: 0.91 0.28 -2.36; Ga 41: 2.21 -0.63 -1.39; O 151: 2.51 -0.27 0.45; O 149: -1.85 1.70 0.15; O 161: -1.39 -0.52 2.17; O 133: 0.69 1.42 2.46; Ga 39: -2.67 0.43 1.15; O 106: -1.85 0.34 -2.43; O 141: 1.42 -2.25 -1.94; O 90: 0.09 2.85 -1.64; O 124: 1.11 -1.74 2.30; O 136: -3.02 -1.10 0.09; O 95: 2.19 2.55 0.40; In 15: -2.18 -1.75 -2.18; Ga 50: 0.91 3.14 1.66; Ga 55: 2.78 -1.94 1.46; Ga 63: 3.46 1.33 0.94; In 26: 0.43 -3.65 -0.72; In 4: 0.77 -1.32 -3.85; O 155: -0.72 -3.55 1.14; In 31: -2.48 -2.61 1.48", "atoms": [{"line": "O 1s of atom 151", "is": "the most changed O within 4 Å", "neighbours_(and_how_many_O_each_metal_has)": "Ga at 1.89 Å (4 O), Ga at 1.92 Å (4 O), Ga at 1.97 Å (5 O)", "from_the_defect_Å": 2.43, "in_the_perfect_film": "Ga at 1.87 Å (4 O), Ga at 1.92 Å (5 O), Ga at 2.01 Å (5 O)", "moved_from_there_Å": 0.12, "initial-state_shift_in_r²SCAN_eV": 0.95, "of_which_the_change_from_the_perfect_film_eV": 0.61, "shift_with_the_hole_eV": {"r²SCAN": 1.04, "LAK": 1.06, "HSE06": 1.06}}, {"line": "Ga 2p of atom 60", "is": "the nearest metal to an H on metal", "neighbours": "O at 1.84, 1.87 and 1.87 Å; H at 1.67 Å; nearest metal Ga at 2.98 Å", "from_the_defect_Å": 1.67, "in_the_perfect_film": "O at 1.85, 1.88, 1.89 and 1.89 Å; nearest metal Ga at 2.96 Å", "moved_from_there_Å": 0.15, "initial-state_shift_in_r²SCAN_eV": 0.37, "of_which_the_change_from_the_perfect_film_eV": 0.3, "shift_with_the_hole_eV": {"r²SCAN": 0.2, "LAK": 0.21, "HSE06": 0.22}}], "other_atoms_within_4_Å": {"columns": "the atom (and its neighbours), its distance from the defect in Å, its initial-state shift in r²SCAN, and the change in that from the perfect film, in eV", "rows": ["Ga 68 (4 O and 1 H, was 4 O) 1.71 0.32 0.41", "O 167 (InGa2) 2.12 -0.10 0.22", "Ga 41 (4 O, was 5 O) 2.31 0.10 0.12", "O 149 (InGa2) 2.52 0.30 -0.20", "O 161 (In2Ga2) 2.63 0.27 0.08", "O 133 (Ga3) 2.92 0.53 0.04", "Ga 39 (4 O) 2.94 0.42 -0.05", "O 106 (In2Ga) 2.95 -0.06 0.01", "O 141 (In2Ga) 3.01 -0.12 0.24", "O 90 (InGa2) 3.09 0.04 -0.07", "O 124 (Ga3) 3.09 -0.12 0.13", "O 136 (In3Ga) 3.21 0.65 0.02", "O 95 (InGa2) 3.27 0.18 0.08", "In 15 (5 O) 3.51 0.19 0.03", "Ga 50 (4 O) 3.66 0.31 -0.01", "Ga 55 (5 O) 3.69 -0.07 0.17", "Ga 63 (4 O) 3.70 0.37 0.23", "In 26 (5 O) 3.71 -0.01 0.06", "In 4 (5 O) 3.78 0.30 0.46", "O 155 (In2Ga) 3.80 -0.04 -0.04", "In 31 (5 O) 3.89 0.01 -0.04"]}, "initial-state_shifts_in_r²SCAN_of_the_cell's_107_O": {"mean_change_from_the_perfect_film_of_the_12_within_4_Å_eV": 0.09, "greatest_eV": {"here": 1.07, "at_the_same_sites_in_the_perfect_film": 1.08}, "number_over_+0.8_eV": {"here": 2, "at_the_same_sites_in_the_perfect_film": 2}}, "rough_addition_to_the_shifts_beside_the_defect_if_it_were_alone,_with_no_background_or_free_carriers,_as_a_point_charge_in_the_film's_calculated_static_permittivity_eV": 0.2, "mean_seconds_for_one_hole_on_16_vCPUs,_with_the_last_two_starting_from_r²SCAN's_orbitals": {"the start in PBEsol": 236, "r²SCAN": 344, "LAK": 484, "HSE06": 2163}, "run_times": ["r²SCAN ground state, with core levels and field gradients, in VASP, 2 runs (180 atoms): 663 to 703 s each on 16 vCPUs (AMD EPYC).", "single points with a core hole in r²SCAN, then LAK, then HSE06, in VASP, 2 runs (180 atoms): 3,139 to 3,317 s each on 16 vCPUs (AMD EPYC, Intel Xeon).", "LAK ground state, with core levels and field gradients, in VASP (180 atoms): 1,280 s on 16 vCPUs (AMD EPYC).", "HSE06 ground state, with core levels and field gradients, in VASP (180 atoms): 4,096 s on 16 vCPUs (AMD EPYC)."]}